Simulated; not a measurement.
{"material": "amorphous Nb₄₀Ta₃₀Ti₃₀ oxide", "nominal_atomic_percent": {"Nb": 11.94, "O": 70.15, "Ta": 8.96, "Ti": 8.96}, "how_its_cells_were_made": "The learned potential PET-MAD-S 1.6 cooled 6 melts of about 100 atoms (starting temperature 4100 to 4400 K) at 90 to 97 K/ps, with its pressure corrected to DFT's, to 45% of their starting temperature, and then to 300 K in a few ps. VASP, in r²SCAN+rVV10 without spin, then relaxed each glass's atoms and volume at 0 K. Springs kept the hot anions from pairing. So fast a quench leaves more disorder than a real glass has, and the composition may really crystallise or unmix.", "cell": "Number 1 of 6. One cell's values scatter about the glass's.", "atoms_in_the_cell": {"Nb": 11, "O": 68, "Ta": 9, "Ti": 9}, "structure": {"method": "A learned potential's quench, last relaxed in r²SCAN+rVV10 by our DFT code.", "cubic_cell_side_angstrom": 10.742, "positions_angstrom": {"Nb": [[4.28, 3.08, 7.51], [5.93, 6.12, 0.92], [3.36, 10.0, 10.61], [2.88, 9.66, 5.21], [5.8, 8.45, 9.44], [9.85, 8.63, 4.72], [0.06, 7.12, 0.52], [2.47, 1.28, 2.7], [9.09, 7.13, 7.9], [0.81, 3.4, 10.58], [9.37, 1.12, 6.43]], "O": [[0.81, 7.96, 4.83], [4.21, 4.9, 0.55], [9.86, 6.98, 9.64], [2.69, 3.98, 9.57], [3.4, 8.3, 4.06], [10.5, 4.31, 9.33], [4.68, 6.82, 10.11], [4.24, 4.37, 3.27], [8.5, 8.28, 6.31], [5.83, 7.53, 2.28], [5.19, 9.47, 0.18], [5.94, 2.0, 7.21], [3.28, 1.44, 7.88], [10.16, 3.39, 1.1], [9.19, 2.2, 4.96], [3.82, 8.9, 8.99], [3.19, 8.15, 6.57], [4.73, 5.01, 7.78], [2.44, 9.59, 1.38], [1.85, 10.56, 3.89], [9.52, 5.88, 6.42], [2.4, 3.02, 1.3], [9.55, 6.01, 1.35], [1.7, 10.04, 9.34], [9.02, 3.23, 7.18], [5.14, 2.8, 9.32], [3.22, 6.6, 2.11], [3.51, 1.08, 10.58], [0.34, 1.5, 7.08], [6.6, 0.84, 0.01], [7.37, 4.27, 5.34], [1.79, 7.52, 10.09], [4.59, 3.52, 5.62], [6.7, 10.57, 2.92], [0.88, 7.74, 2.26], [7.81, 2.56, 1.99], [0.48, 4.04, 5.42], [7.95, 5.68, 8.42], [4.38, 10.73, 5.31], [9.28, 4.57, 3.57], [6.73, 5.25, 2.89], [6.21, 8.78, 4.98], [2.37, 2.53, 4.03], [1.61, 5.19, 3.4], [2.75, 6.46, 8.13], [7.8, 2.84, 9.54], [9.89, 9.65, 3.2], [1.84, 10.06, 6.89], [4.24, 0.85, 2.42], [5.57, 6.11, 5.15], [1.44, 5.39, 0.5], [7.7, 8.43, 8.53], [8.4, 0.76, 8.09], [8.45, 7.41, 3.91], [6.88, 7.41, 10.68], [10.01, 10.2, 5.78], [7.37, 0.05, 5.85], [6.11, 2.08, 3.95], [5.61, 7.75, 7.4], [0.95, 1.83, 9.69], [7.25, 4.89, 0.51], [6.09, 10.21, 8.37], [0.85, 0.82, 1.72], [5.26, 2.85, 1.31], [2.95, 5.89, 5.37], [2.51, 3.62, 6.9], [0.24, 7.92, 7.65], [10.4, 9.01, 0.53]], "Ta": [[9.35, 4.22, 5.47], [6.76, 1.36, 8.82], [6.36, 1.37, 1.78], [5.86, 3.94, 4.3], [1.96, 8.43, 8.12], [2.95, 5.9, 9.96], [4.27, 6.44, 6.63], [6.59, 7.24, 3.94], [8.65, 4.32, 1.86]], "Ti": [[0.52, 9.76, 1.92], [8.76, 4.08, 8.74], [4.03, 2.92, 0.03], [2.9, 4.77, 2.18], [6.1, 0.25, 4.57], [2.1, 7.02, 3.51], [2.25, 4.07, 5.18], [6.93, 9.15, 6.85], [1.64, 0.84, 8.18]]}}, "density": {"method": "The volume that VASP's r²SCAN+rVV10 gave after the learned potential's quench.", "known_error": "It was 4% from the measured density (root mean square) in 45 oxide glasses and dense films.", "g_per_cm3": 5.58}, "thermal_conductivity": {"method": "Calculated by the harmonic theory of Allen and Feldman, in r²SCAN+rVV10 without spin, by our plane-wave PAW DFT code. That relaxed the cell's atoms again at its volume, to 0.003 eV/Å, and found its force constants by perturbation theory, at 500 eV and Γ. They were interpolated to 4×4×4 wavevectors, with the long-ranged forces of the Born charges. A mode's diffusivity sums its couplings to the others by the heat flux, and we gave that sum's delta function a Gaussian's standard deviation of 1.2 meV, which is four spacings of the lower half of the modes. The modes have Bose–Einstein statistics, and the structure is frozen at every temperature. Anharmonicity, the long free paths of sound waves, any electrons' heat and a film's interfaces are left out.", "known_error": "It usually reads low, and it failed its check on films. For about 55 bulk oxide glasses at room temperature, it gave a median 0.8 of the measured value, and 0.65 to 1.1 for eight in ten. About a quarter of those were measured as diffusivities, which we multiplied by our own heat capacities. For 19 oxide and nitride films the median was 0.8 too, but that range was 0.5 to 1.6, and it predicted the changes between one laboratory's films no better than assuming none. In–Zn and In–Ga–Zn oxides read 0.45 to 0.75, and no oxide of Hf or Zr could be checked. Other temperatures are nearly unchecked, and the cold values can be much lower still, as Si₃N₄'s was at 100 K.", "cautions": ["Some of these results are doubtful; see the notes after them."], "at_300_k_w_per_m_k": 0.861, "along_x_y_and_z_at_300_k_w_per_m_k": [0.807, 0.905, 0.871], "by_temperature_w_per_m_k": {"100 K": 0.422, "150 K": 0.591, "200 K": 0.712, "250 K": 0.798, "300 K": 0.861, "400 K": 0.942, "500 K": 0.988, "600 K": 1.02}, "notes_on_the_results": {"cautions": ["In this cell, some interpolated modes away from Γ are imaginary, and are left out.", "In this cell, halving or doubling the Gaussian changes the value at 100 K by 12%."]}}, "dielectric_response": {"method": "Perturbation theory in r²SCAN+rVV10 by our DFT code, on a shifted 2×2×2 mesh, with the ions' part from the harmonic modes at Γ. One soft mode can dominate that part in a cell.", "known_error": "These weren't themselves checked against measurements. In 356 oxide cells both constants were a median 2% above those of a method in VASP, whose static constant erred by about 25% against measured oxides. That one was 1.6 to 1.8 times too high for five of nine films with much La or Zr, and only 0.4 to 0.6 of the four highest measured constants, those of Nb₂O₅, SrTa₂O₆, LaLuO₃ and a bismuth borate.", "electronic_dielectric_constant": 5.01, "static_dielectric_constant": 27.9, "mean_born_charges_e": {"Nb": 6.36, "O": -2.6, "Ta": 6.71, "Ti": 5.19}}, "run_times": ["r²SCAN+rVV10 relaxation, perturbation theory with a field and Allen–Feldman sums in our DFT code (97 atoms): 553 s on 16 vCPUs (AMD EPYC)."]}